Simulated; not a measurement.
{"subject": "A step of wet etching: the Si–O bond of SiF₃–OSi(OH)₃, attacked in water by F⁻ with NH₄⁺, with 3 further water molecules", "context": "The cluster is a free molecule that stands for one site of SiO₂, with no lattice to hold it. The etchant is met in ammonium fluoride. Clusters and etchants are crossed systematically, so this needn't be a workable etch, and one step's rate isn't a film's etch rate.", "cluster_smiles": "O[Si](O)(O)[O:2][Si:1](F)(F)F", "etchant_smiles": "[F-:3].[NH4+]", "numbered_atoms": "1 is the centre, 2 leaves it, and 3 or an atom like it attacks. Protons on N, O, S and halogens are free to move, so the names are of the starting forms.", "total_charge": 0, "method": {"search": "A learned potential (OrbMol-v2), with a correction for the solvent that we fitted to DFT, searched at random for the complexes, intermediates and saddles, with protons passing directly or by way of the other molecules. It kept only paths on which the named etchant breaks the named bond, though a water may bind the centre too, and which leave the cluster's other bonds whole. So an attack by another of the molecules, on another bond or on a capping group may be faster. Most of that search ran on a quicker network that we taught to copy the potential, which then refined the lowest. All structures are closed shells, so no path by way of radicals, or of the solid's own electrons and holes, was searched.", "structures_and_vibrations": "B3LYP-D4 in PySCF, in a C-PCM continuum of water with SMD's radii (but at least 2 Å for metals), then converged the lowest candidates, followed each saddle downhill to both its ends by relaxations in short steps, and gave the vibrations, by differences of its forces. Its basis is def2-SVP on H to F, and def2-TZVP on heavier atoms without the main groups' f functions, with diffuse functions on N, chalcogens and halogens. Every structure, vibration and energy here is from DFT or beyond. ", "energies": "Final energies are single points by PySCF, in the def2-TZVPD basis with density fitting, in SMD's continuum of water at 25 °C, with SMD18's radii for Br and I and at least 2 Å for each metal. Elements past Kr have def2's scalar-relativistic core potentials, and there is no other relativity, no spin–orbit coupling and no counterpoise correction. The second continuum is C-PCM, with 1.2 times the van der Waals radii (1.32 Å for H, and at least 2.4 Å for metals) and no surface tensions. The values in a vacuum are on the same structures. There most ions with two or more negative charges don't bind their last electrons, which only the basis holds in. CCSD(T) is a composite estimate of its basis limit in a vacuum, with ωB97M-V's solvation energy added: Hartree–Fock in quadruple zeta, MP2's correlation extrapolated from triple and quadruple zeta (both by PySCF), and Psi4's DLPNO-CCSD(T) less its local MP2 in triple zeta, with its normal cut-offs, but for a tight one on pairs and looser ones on triples. The bases are jun-cc-pV(n+d)Z for H, B to F and Al to Cl, cc-pwCVnZ for the d block, and aug-cc-pwCVnZ less its highest diffuse shell for the heavier p block, with core potentials from Cu on. The d block's outer cores and the heavier p block's d shells are correlated, and other cores are frozen. On 14 small reactions of ours, the local approximation was 0.014 eV (0.6% of their mean size) from canonical CCSD(T) on average, and at most 0.04 eV (3%), and bound every complex a little too weakly.", "charges_and_bond_orders": "Charges, Wiberg's bond orders (both in intrinsic atomic orbitals) and frontier levels are ωB97M-V's in SMD. Atoms are numbered by their lines in that point's own structure, and angles are in degrees.", "free_energies": "A free energy adds to each method's energy the zero-point and thermal terms of a rigid rotor and harmonic oscillator, with Grimme's free-rotor entropy for soft modes, at 1 mol/L. Each state is the lowest arrangement that was found for it, with no symmetry number or entropy of conformers, so values are for one bond. Changes of conformer and of hydrogen bonds, the moves of protons away from an intermediate's centre or within the reactants' and products' complexes, and a metal's uptake of water are all taken to be fast.", "barriers_and_rates": "The barrier is the largest rise in free energy along the path, from the separate reactants, their complex, or any intermediate that is reached before that rise's top. B3LYP-D4, with estimated thermal terms, judges which minima off the path are so reached. But where such a minimum seemed deep enough to raise the barrier, and its way in lay within about 30 kJ/mol of that top, ωB97M-V at 25 °C settles it for all methods. Every method's barrier is along the path that is lowest by ωB97M-V, which needn't be its own lowest. Rates are Eyring's, with no tunnelling or recrossing. The continuum is that of pure water at 25 °C at every temperature, which is a rough stand-in for a hot or concentrated bath, and its own entropy is counted in the energy. Bringing molecules together costs a gas's entropy here, so a barrier from the separate reactants probably grows too fast with temperature, by roughly 15 kJ/mol in 100 K, and these rates give no reliable activation energy."}, "known_errors": "These calculations missed their check against measurements, in every method. On 31 measured rates of molecules in water, ωB97M-V's barriers are 13 kJ/mol (17%) off on average, which is over a hundredfold in rate. It orders 49 of 53 clearly different pairs of molecules' rates rightly, but its differences are about as far off as the measured ones are large. Against 19 etch rates of Si, Ge and their compounds, each taken as one site's barrier, it's 27 kJ/mol (30%) off, and orders only 16 of 21 clear pairs rightly, so it doesn't predict selectivities. Its 22 activation energies are 30 kJ/mol (51%) too low on average. No molecule tested an oxidation, fluoride's attack on Si, or any bond of Si or Ge but Si–O, and nothing tested HfO₂, ZrO₂, a low-k film or any III–V compound but AlN. For Si–O bonds, ωB97M-V's barriers are 13 kJ/mol (19%) too high on average for four methylsiloxanes with H₃O⁺ and OH⁻, but 30 (30%) too low against six etch rates of silica. In our own tests, three new searches in place of the one, with an earlier and less thorough way of following them up, moved 102 barriers by 4 kJ/mol (6%) on average, 13 of them by over 10, and by at most 26. Converging and vibrating the structures again in a triple-zeta basis on every atom moved 21 smaller cases' barriers by 1.2 kJ/mol (1.4%) on average, and by at most 4. The forces leave out the grid's response. Adding it, on a finer grid, moved 34 structures' free energies by 0.3 kJ/mol on average (0.4% of a typical barrier), and by at most 3.", "separate_reactants": {"about": "The zero of every level is the cluster alone at 1 mol/L, and the etchant together with its waters at 1 mol/L, each in the continuum. That leaves out the coming together of F⁻ and NH₄⁺ from a dilute bath, whose free energy is −6 kJ/mol by ωB97M-V at 1 mol/L, from three waters round each. The etchant's waters are arranged as in a further search, for forms with fewer hydrogen bonds, whose softer vibrations lower the free energy. ", "cluster": {"centre": "Si6", "centre's_charge": 2.16, "centre's_neighbours": [{"atoms": "Si6–O5", "group": "O(Si), which leaves", "length_ang": 1.58, "bond_order": 0.79, "charge": -1.03, "hydrogen_bonds_accepted": 0}, {"atoms": "Si6–F7", "group": "F", "length_ang": 1.584, "bond_order": 0.66, "charge": -0.57, "hydrogen_bonds_accepted": 0, "angle_from_the_leaving_atom": 112}, {"atoms": "Si6–F8", "group": "F", "length_ang": 1.582, "bond_order": 0.67, "charge": -0.57, "hydrogen_bonds_accepted": 0, "angle_from_the_leaving_atom": 111}, {"atoms": "Si6–F9", "group": "F", "length_ang": 1.584, "bond_order": 0.66, "charge": -0.57, "hydrogen_bonds_accepted": 0, "angle_from_the_leaving_atom": 112}], "highest_filled_eV": -11.769, "lowest_empty_eV": 0.443, "imaginary_modes_counted_as_real_per_cm": ["36i"]}, "etchant_with_its_waters": {"molecules": "F⁻ + NH₄⁺ + 3 H₂O", "highest_filled_eV": -11.274, "imaginary_modes_counted_as_real_per_cm": ["50i", "33i", "23i", "15i"]}}, "mechanism": "associative: the centre takes a new group, and the bond breaks afterwards", "lowest_path_found": [{"point": "the reactants' complex", "molecules": "Si₂H₃O₄F₃ + F⁻ + NH₄⁺ + 3 H₂O", "free_energy_at_25_C_kJ_per_mol": {"ωB97M-V": 19.8, "PBE0-D3(BJ)": 14.5, "r²SCAN-D4": 9.3, "LC-ωPBE-D3(BJ)": 24.5, "ωB97M-V in C-PCM": 13.8}, "energy_without_thermal_terms_by_ωB97M-V_kJ_per_mol": -69.6, "centre": "Si6", "centre's_charge": 2.14, "centre's_neighbours": [{"atoms": "Si6–O5", "group": "O(Si), which leaves", "length_ang": 1.574, "bond_order": 0.81, "charge": -1.02, "hydrogen_bonds_accepted": 0}, {"atoms": "Si6–F7", "group": "F", "length_ang": 1.585, "bond_order": 0.66, "charge": -0.57, "hydrogen_bonds_accepted": 0, "angle_from_the_leaving_atom": 113}, {"atoms": "Si6–F8", "group": "F", "length_ang": 1.586, "bond_order": 0.65, "charge": -0.57, "hydrogen_bonds_accepted": 0, "angle_from_the_leaving_atom": 113}, {"atoms": "Si6–F9", "group": "F", "length_ang": 1.587, "bond_order": 0.66, "charge": -0.57, "hydrogen_bonds_accepted": 0, "angle_from_the_leaving_atom": 110}]}, {"point": "saddle 1", "what": "Between the two ends of its descents, Si6–F10 forms.", "unstable_mode_per_cm": "77i", "that_mode_mostly_changes": ["Si6–F10"], "free_energy_at_25_C_kJ_per_mol": {"ωB97M-V": 22.4, "PBE0-D3(BJ)": 22.9, "r²SCAN-D4": 14.4, "LC-ωPBE-D3(BJ)": 29.5, "ωB97M-V in C-PCM": 17.3}, "energy_without_thermal_terms_by_ωB97M-V_kJ_per_mol": -65.3, "centre": "Si6", "centre's_charge": 2.11, "centre's_neighbours": [{"atoms": "Si6–O5", "group": "O(Si), which leaves", "length_ang": 1.583, "bond_order": 0.79, "charge": -1.02, "hydrogen_bonds_accepted": 0}, {"atoms": "Si6–F7", "group": "F", "length_ang": 1.586, "bond_order": 0.66, "charge": -0.56, "hydrogen_bonds_accepted": 0, "angle_from_the_leaving_atom": 117}, {"atoms": "Si6–F8", "group": "F", "length_ang": 1.589, "bond_order": 0.65, "charge": -0.57, "hydrogen_bonds_accepted": 0, "angle_from_the_leaving_atom": 117}, {"atoms": "Si6–F9", "group": "F", "length_ang": 1.605, "bond_order": 0.63, "charge": -0.59, "hydrogen_bonds_accepted": 0, "angle_from_the_leaving_atom": 105}, {"atoms": "Si6–F10", "group": "F", "length_ang": 2.561, "bond_order": 0.11, "charge": -0.67, "hydrogen_bonds_accepted": 3, "angle_from_the_leaving_atom": 80}]}, {"point": "intermediate 1", "what": "an adduct", "molecules": "Si₂H₃O₄F₄⁻ + NH₄⁺ + 3 H₂O", "free_energy_at_25_C_kJ_per_mol": {"ωB97M-V": -26.7, "PBE0-D3(BJ)": -26.1, "r²SCAN-D4": -29.7, "LC-ωPBE-D3(BJ)": -21.3, "ωB97M-V in C-PCM": -31.1}, "energy_without_thermal_terms_by_ωB97M-V_kJ_per_mol": -115.1, "centre": "Si6", "centre's_charge": 2.05, "centre's_neighbours": [{"atoms": "Si6–O5", "group": "O(Si), which leaves", "length_ang": 1.641, "bond_order": 0.69, "charge": -1.03, "hydrogen_bonds_accepted": 0}, {"atoms": "Si6–F7", "group": "F", "length_ang": 1.709, "bond_order": 0.5, "charge": -0.61, "hydrogen_bonds_accepted": 1, "angle_from_the_leaving_atom": 92}, {"atoms": "Si6–F8", "group": "F", "length_ang": 1.63, "bond_order": 0.61, "charge": -0.6, "hydrogen_bonds_accepted": 0, "angle_from_the_leaving_atom": 120}, {"atoms": "Si6–F9", "group": "F", "length_ang": 1.635, "bond_order": 0.6, "charge": -0.6, "hydrogen_bonds_accepted": 0, "angle_from_the_leaving_atom": 119}, {"atoms": "Si6–F10", "group": "F", "length_ang": 1.709, "bond_order": 0.5, "charge": -0.61, "hydrogen_bonds_accepted": 1, "angle_from_the_leaving_atom": 94}]}, {"point": "saddle 2", "what": "Between the two ends of its descents, Si6–O12 forms.", "unstable_mode_per_cm": "79i", "that_mode_mostly_changes": ["Si6–O12"], "free_energy_at_25_C_kJ_per_mol": {"ωB97M-V": -7.1, "PBE0-D3(BJ)": 1.5, "r²SCAN-D4": -7.3, "LC-ωPBE-D3(BJ)": 2.3, "ωB97M-V in C-PCM": -13.0}, "energy_without_thermal_terms_by_ωB97M-V_kJ_per_mol": -99.7, "centre": "Si6", "centre's_charge": 2.03, "centre's_neighbours": [{"atoms": "Si6–O5", "group": "O(Si), which leaves", "length_ang": 1.698, "bond_order": 0.61, "charge": -1.02, "hydrogen_bonds_accepted": 1}, {"atoms": "Si6–F7", "group": "F", "length_ang": 1.676, "bond_order": 0.54, "charge": -0.64, "hydrogen_bonds_accepted": 0, "angle_from_the_leaving_atom": 89}, {"atoms": "Si6–F8", "group": "F", "length_ang": 1.633, "bond_order": 0.58, "charge": -0.61, "hydrogen_bonds_accepted": 0, "angle_from_the_leaving_atom": 105}, {"atoms": "Si6–F9", "group": "F", "length_ang": 1.655, "bond_order": 0.58, "charge": -0.61, "hydrogen_bonds_accepted": 0, "angle_from_the_leaving_atom": 151}, {"atoms": "Si6–F10", "group": "F", "length_ang": 1.688, "bond_order": 0.53, "charge": -0.63, "hydrogen_bonds_accepted": 0, "angle_from_the_leaving_atom": 89}, {"atoms": "Si6–O12", "group": "OH₂", "length_ang": 2.776, "bond_order": 0.08, "charge": -0.74, "hydrogen_bonds_accepted": 1, "angle_from_the_leaving_atom": 75}]}, {"point": "intermediate 2", "what": "an adduct", "molecules": "Si₂H₅O₅F₄⁻ + NH₄⁺ + 2 H₂O", "free_energy_at_25_C_kJ_per_mol": {"ωB97M-V": -21.7, "PBE0-D3(BJ)": -12.9, "r²SCAN-D4": -23.2, "LC-ωPBE-D3(BJ)": -15.1, "ωB97M-V in C-PCM": -26.7}, "energy_without_thermal_terms_by_ωB97M-V_kJ_per_mol": -115.8, "centre": "Si6", "centre's_charge": 1.98, "centre's_neighbours": [{"atoms": "Si6–O5", "group": "O(Si), which leaves", "length_ang": 1.712, "bond_order": 0.57, "charge": -1.04, "hydrogen_bonds_accepted": 0}, {"atoms": "Si6–F7", "group": "F", "length_ang": 1.692, "bond_order": 0.52, "charge": -0.64, "hydrogen_bonds_accepted": 0, "angle_from_the_leaving_atom": 172}, {"atoms": "Si6–F8", "group": "F", "length_ang": 1.691, "bond_order": 0.52, "charge": -0.65, "hydrogen_bonds_accepted": 0, "angle_from_the_leaving_atom": 93}, {"atoms": "Si6–F9", "group": "F", "length_ang": 1.703, "bond_order": 0.5, "charge": -0.61, "hydrogen_bonds_accepted": 1, "angle_from_the_leaving_atom": 95}, {"atoms": "Si6–F10", "group": "F", "length_ang": 1.72, "bond_order": 0.48, "charge": -0.62, "hydrogen_bonds_accepted": 1, "angle_from_the_leaving_atom": 89}, {"atoms": "Si6–O12", "group": "OH₂", "length_ang": 1.905, "bond_order": 0.39, "charge": -0.7, "hydrogen_bonds_accepted": 0, "angle_from_the_leaving_atom": 87}]}, {"point": "saddle 3", "what": "Between the two ends of its descents, H21 moves from O12 to O14 and H25 moves from O14 to O13.", "unstable_mode_per_cm": "512i", "that_mode_mostly_changes": ["O14–H25", "O13–H25"], "free_energy_at_25_C_kJ_per_mol": {"ωB97M-V": 9.0, "PBE0-D3(BJ)": 11.7, "r²SCAN-D4": -4.0, "LC-ωPBE-D3(BJ)": 10.6, "ωB97M-V in C-PCM": 9.4}, "energy_without_thermal_terms_by_ωB97M-V_kJ_per_mol": -81.3, "note": "By ωB97M-V, with the thermal terms, it lies under a neighbouring minimum, and so is no barrier from that side.", "centre": "Si6", "centre's_charge": 1.95, "centre's_neighbours": [{"atoms": "Si6–O5", "group": "O(Si), which leaves", "length_ang": 1.802, "bond_order": 0.48, "charge": -1.0, "hydrogen_bonds_accepted": 1}, {"atoms": "Si6–F7", "group": "F", "length_ang": 1.698, "bond_order": 0.51, "charge": -0.65, "hydrogen_bonds_accepted": 0, "angle_from_the_leaving_atom": 89}, {"atoms": "Si6–F8", "group": "F", "length_ang": 1.729, "bond_order": 0.48, "charge": -0.62, "hydrogen_bonds_accepted": 1, "angle_from_the_leaving_atom": 91}, {"atoms": "Si6–F9", "group": "F", "length_ang": 1.714, "bond_order": 0.49, "charge": -0.65, "hydrogen_bonds_accepted": 0, "angle_from_the_leaving_atom": 89}, {"atoms": "Si6–F10", "group": "F", "length_ang": 1.704, "bond_order": 0.51, "charge": -0.65, "hydrogen_bonds_accepted": 0, "angle_from_the_leaving_atom": 179}, {"atoms": "Si6–O12", "group": "OH", "length_ang": 1.793, "bond_order": 0.51, "charge": -0.83, "hydrogen_bonds_accepted": 2, "angle_from_the_leaving_atom": 89}], "other_changing_bonds": [{"atoms": "O12–H21", "length_ang": 1.543, "bond_order": 0.18}, {"atoms": "O13–H25", "length_ang": 1.168, "bond_order": 0.46}, {"atoms": "O14–H21", "length_ang": 1.027, "bond_order": 0.66}, {"atoms": "O14–H25", "length_ang": 1.253, "bond_order": 0.38}]}, {"point": "intermediate 3", "what": "an adduct", "molecules": "Si₂H₄O₅F₄²⁻ + NH₄⁺ + H₃O⁺ + H₂O", "free_energy_at_25_C_kJ_per_mol": {"ωB97M-V": 12.5, "PBE0-D3(BJ)": 16.4, "r²SCAN-D4": 1.6, "LC-ωPBE-D3(BJ)": 15.1, "ωB97M-V in C-PCM": 12.9}, "energy_without_thermal_terms_by_ωB97M-V_kJ_per_mol": -82.5, "centre": "Si6", "centre's_charge": 1.95, "centre's_neighbours": [{"atoms": "Si6–O5", "group": "O(Si), which leaves", "length_ang": 1.819, "bond_order": 0.47, "charge": -0.98, "hydrogen_bonds_accepted": 1}, {"atoms": "Si6–F7", "group": "F", "length_ang": 1.697, "bond_order": 0.51, "charge": -0.65, "hydrogen_bonds_accepted": 0, "angle_from_the_leaving_atom": 89}, {"atoms": "Si6–F8", "group": "F", "length_ang": 1.729, "bond_order": 0.48, "charge": -0.62, "hydrogen_bonds_accepted": 1, "angle_from_the_leaving_atom": 90}, {"atoms": "Si6–F9", "group": "F", "length_ang": 1.713, "bond_order": 0.49, "charge": -0.65, "hydrogen_bonds_accepted": 0, "angle_from_the_leaving_atom": 89}, {"atoms": "Si6–F10", "group": "F", "length_ang": 1.701, "bond_order": 0.52, "charge": -0.65, "hydrogen_bonds_accepted": 0, "angle_from_the_leaving_atom": 179}, {"atoms": "Si6–O12", "group": "OH", "length_ang": 1.783, "bond_order": 0.52, "charge": -0.84, "hydrogen_bonds_accepted": 2, "angle_from_the_leaving_atom": 89}]}, {"point": "saddle 4", "what": "Between the two ends of its descents, H17 moves from O13 to O5.", "unstable_mode_per_cm": "527i", "that_mode_mostly_changes": ["O5–H17", "O13–H17"], "free_energy_at_25_C_kJ_per_mol": {"ωB97M-V": 9.0, "PBE0-D3(BJ)": 12.5, "r²SCAN-D4": -2.0, "LC-ωPBE-D3(BJ)": 11.5, "ωB97M-V in C-PCM": 5.8}, "energy_without_thermal_terms_by_ωB97M-V_kJ_per_mol": -82.4, "note": "By ωB97M-V, with the thermal terms, it lies under a neighbouring minimum, and so is no barrier from that side.", "centre": "Si6", "centre's_charge": 1.96, "centre's_neighbours": [{"atoms": "Si6–O5", "group": "O(Si), which leaves", "length_ang": 1.871, "bond_order": 0.41, "charge": -0.92, "hydrogen_bonds_accepted": 1}, {"atoms": "Si6–F7", "group": "F", "length_ang": 1.69, "bond_order": 0.51, "charge": -0.65, "hydrogen_bonds_accepted": 0, "angle_from_the_leaving_atom": 88}, {"atoms": "Si6–F8", "group": "F", "length_ang": 1.724, "bond_order": 0.49, "charge": -0.62, "hydrogen_bonds_accepted": 1, "angle_from_the_leaving_atom": 89}, {"atoms": "Si6–F9", "group": "F", "length_ang": 1.705, "bond_order": 0.49, "charge": -0.64, "hydrogen_bonds_accepted": 0, "angle_from_the_leaving_atom": 87}, {"atoms": "Si6–F10", "group": "F", "length_ang": 1.69, "bond_order": 0.53, "charge": -0.64, "hydrogen_bonds_accepted": 0, "angle_from_the_leaving_atom": 179}, {"atoms": "Si6–O12", "group": "OH", "length_ang": 1.77, "bond_order": 0.54, "charge": -0.85, "hydrogen_bonds_accepted": 2, "angle_from_the_leaving_atom": 88}], "other_changing_bonds": [{"atoms": "O5–H17", "length_ang": 1.21, "bond_order": 0.4}, {"atoms": "O13–H17", "length_ang": 1.206, "bond_order": 0.42}]}, {"point": "intermediate 4", "what": "an adduct", "molecules": "Si₂H₅O₅F₄⁻ + NH₄⁺ + 2 H₂O", "free_energy_at_25_C_kJ_per_mol": {"ωB97M-V": 0.0, "PBE0-D3(BJ)": 9.1, "r²SCAN-D4": -0.3, "LC-ωPBE-D3(BJ)": 8.5, "ωB97M-V in C-PCM": -1.6}, "energy_without_thermal_terms_by_ωB97M-V_kJ_per_mol": -94.6, "centre": "Si6", "centre's_charge": 1.98, "centre's_neighbours": [{"atoms": "Si6–O5", "group": "OH(Si), which leaves", "length_ang": 2.027, "bond_order": 0.31, "charge": -0.85, "hydrogen_bonds_accepted": 0}, {"atoms": "Si6–F7", "group": "F", "length_ang": 1.671, "bond_order": 0.54, "charge": -0.64, "hydrogen_bonds_accepted": 0, "angle_from_the_leaving_atom": 175}, {"atoms": "Si6–F8", "group": "F", "length_ang": 1.704, "bond_order": 0.5, "charge": -0.61, "hydrogen_bonds_accepted": 1, "angle_from_the_leaving_atom": 83}, {"atoms": "Si6–F9", "group": "F", "length_ang": 1.684, "bond_order": 0.53, "charge": -0.64, "hydrogen_bonds_accepted": 0, "angle_from_the_leaving_atom": 86}, {"atoms": "Si6–F10", "group": "F", "length_ang": 1.701, "bond_order": 0.49, "charge": -0.61, "hydrogen_bonds_accepted": 1, "angle_from_the_leaving_atom": 86}, {"atoms": "Si6–O12", "group": "OH", "length_ang": 1.731, "bond_order": 0.59, "charge": -0.89, "hydrogen_bonds_accepted": 1, "angle_from_the_leaving_atom": 88}]}, {"point": "saddle 5", "what": "Between the two ends of its descents, Si6–O5 breaks.", "unstable_mode_per_cm": "36i", "that_mode_mostly_changes": ["O5–Si6"], "free_energy_at_25_C_kJ_per_mol": {"ωB97M-V": 1.0, "PBE0-D3(BJ)": 8.9, "r²SCAN-D4": 1.5, "LC-ωPBE-D3(BJ)": 11.9, "ωB97M-V in C-PCM": -1.6}, "energy_without_thermal_terms_by_ωB97M-V_kJ_per_mol": -90.9, "centre": "Si6", "centre's_charge": 2.02, "centre's_neighbours": [{"atoms": "Si6–O5", "group": "OH(Si), which leaves", "length_ang": 2.654, "bond_order": 0.1, "charge": -0.9, "hydrogen_bonds_accepted": 0}, {"atoms": "Si6–F7", "group": "F", "length_ang": 1.636, "bond_order": 0.58, "charge": -0.61, "hydrogen_bonds_accepted": 0, "angle_from_the_leaving_atom": 176}, {"atoms": "Si6–F8", "group": "F", "length_ang": 1.668, "bond_order": 0.55, "charge": -0.6, "hydrogen_bonds_accepted": 1, "angle_from_the_leaving_atom": 76}, {"atoms": "Si6–F9", "group": "F", "length_ang": 1.675, "bond_order": 0.54, "charge": -0.63, "hydrogen_bonds_accepted": 0, "angle_from_the_leaving_atom": 83}, {"atoms": "Si6–F10", "group": "F", "length_ang": 1.688, "bond_order": 0.51, "charge": -0.6, "hydrogen_bonds_accepted": 1, "angle_from_the_leaving_atom": 83}, {"atoms": "Si6–O12", "group": "OH", "length_ang": 1.698, "bond_order": 0.65, "charge": -0.89, "hydrogen_bonds_accepted": 1, "angle_from_the_leaving_atom": 80}]}, {"point": "the products' complex", "molecules": "SiHOF₄⁻ + SiH₄O₄ + NH₄⁺ + 2 H₂O", "free_energy_at_25_C_kJ_per_mol": {"ωB97M-V": -21.0, "PBE0-D3(BJ)": -18.2, "r²SCAN-D4": -24.6, "LC-ωPBE-D3(BJ)": -13.2, "ωB97M-V in C-PCM": -22.4}, "energy_without_thermal_terms_by_ωB97M-V_kJ_per_mol": -112.6, "centre": "Si6", "centre's_charge": 2.05, "centre's_neighbours": [{"atoms": "Si6–O5", "group": "OH(Si), which leaves", "length_ang": 3.962, "bond_order": 0, "charge": -0.92, "hydrogen_bonds_accepted": 1}, {"atoms": "Si6–F7", "group": "F", "length_ang": 1.626, "bond_order": 0.61, "charge": -0.6, "hydrogen_bonds_accepted": 0}, {"atoms": "Si6–F8", "group": "F", "length_ang": 1.632, "bond_order": 0.6, "charge": -0.6, "hydrogen_bonds_accepted": 0}, {"atoms": "Si6–F9", "group": "F", "length_ang": 1.71, "bond_order": 0.5, "charge": -0.62, "hydrogen_bonds_accepted": 1}, {"atoms": "Si6–F10", "group": "F", "length_ang": 1.697, "bond_order": 0.51, "charge": -0.61, "hydrogen_bonds_accepted": 1}, {"atoms": "Si6–O12", "group": "OH", "length_ang": 1.665, "bond_order": 0.7, "charge": -0.88, "hydrogen_bonds_accepted": 1}]}], "barrier": {"at_25_C_kJ_per_mol": {"ωB97M-V": 39.2, "PBE0-D3(BJ)": 42.5, "r²SCAN-D4": 31.3, "LC-ωPBE-D3(BJ)": 36.4, "ωB97M-V in C-PCM": 44.0}, "range_over_the_methods_kJ_per_mol": 12.7, "that_range_as_percent_of_ωB97M-V's_barrier": 32, "by_ωB97M-V_it_runs": "from intermediate 1 to intermediate 3", "its_parts_by_ωB97M-V_kJ_per_mol": {"energy_in_a_vacuum": 88.3, "the_continuum": -55.7, "zero_point_energy": -0.5, "thermal_enthalpy": -5.7, "minus_T_times_entropy": 12.9}, "the_same_rise_by_the_structures'_B3LYP-D4_kJ_per_mol": 41.6}, "rates": [{"celsius": 25, "barrier_by_ωB97M-V_kJ_per_mol": 39.2, "log10_of_the_rate_per_second_with_1_mol_per_L_of_etchant_with_its_parts_together": {"ωB97M-V": 5.9, "PBE0-D3(BJ)": 5.4, "r²SCAN-D4": 7.3, "LC-ωPBE-D3(BJ)": 6.4, "ωB97M-V in C-PCM": 5.1}}, {"celsius": 80, "barrier_by_ωB97M-V_kJ_per_mol": 41.1, "log10_of_the_rate_per_second_with_1_mol_per_L_of_etchant_with_its_parts_together": {"ωB97M-V": 6.8, "PBE0-D3(BJ)": 6.3, "r²SCAN-D4": 8.0, "LC-ωPBE-D3(BJ)": 6.5, "ωB97M-V in C-PCM": 6.1}}], "ways_into_side_wells": [{"from": "the reactants' complex", "to": "an adduct", "point": "saddle 6", "what": "Between the two ends of its descents, Si6–O12 forms.", "unstable_mode_per_cm": "46i", "that_mode_mostly_changes": ["Si6–O12"], "free_energy_at_25_C_kJ_per_mol": {"ωB97M-V": 31.3, "PBE0-D3(BJ)": 27.0, "r²SCAN-D4": 22.3, "LC-ωPBE-D3(BJ)": 36.9, "ωB97M-V in C-PCM": 22.2}, "energy_without_thermal_terms_by_ωB97M-V_kJ_per_mol": -60.8, "centre": "Si6", "centre's_charge": 2.11, "centre's_neighbours": [{"atoms": "Si6–O5", "group": "O(Si), which leaves", "length_ang": 1.576, "bond_order": 0.78, "charge": -1.02, "hydrogen_bonds_accepted": 0}, {"atoms": "Si6–F7", "group": "F", "length_ang": 1.609, "bond_order": 0.62, "charge": -0.59, "hydrogen_bonds_accepted": 0, "angle_from_the_leaving_atom": 106}, {"atoms": "Si6–F8", "group": "F", "length_ang": 1.589, "bond_order": 0.65, "charge": -0.57, "hydrogen_bonds_accepted": 0, "angle_from_the_leaving_atom": 117}, {"atoms": "Si6–F9", "group": "F", "length_ang": 1.589, "bond_order": 0.65, "charge": -0.57, "hydrogen_bonds_accepted": 0, "angle_from_the_leaving_atom": 117}, {"atoms": "Si6–O12", "group": "OH₂", "length_ang": 2.577, "bond_order": 0.12, "charge": -0.74, "hydrogen_bonds_accepted": 1, "angle_from_the_leaving_atom": 81}]}, {"from": "an adduct", "to": "an adduct", "point": "saddle 7", "what": "Between the two ends of its descents, H24 moves from O14 to F10 and H27 moves from O12 to O14.", "unstable_mode_per_cm": "360i", "that_mode_mostly_changes": ["O14–H27", "O12–H27"], "free_energy_at_25_C_kJ_per_mol": {"ωB97M-V": 16.6, "PBE0-D3(BJ)": 9.6, "r²SCAN-D4": 1.3, "LC-ωPBE-D3(BJ)": 14.7, "ωB97M-V in C-PCM": 13.7}, "energy_without_thermal_terms_by_ωB97M-V_kJ_per_mol": -70.0, "centre": "Si6", "centre's_charge": 2.03, "centre's_neighbours": [{"atoms": "Si6–O5", "group": "O(Si), which leaves", "length_ang": 1.643, "bond_order": 0.68, "charge": -1.03, "hydrogen_bonds_accepted": 0}, {"atoms": "Si6–F7", "group": "F", "length_ang": 1.68, "bond_order": 0.53, "charge": -0.64, "hydrogen_bonds_accepted": 0, "angle_from_the_leaving_atom": 96}, {"atoms": "Si6–F8", "group": "F", "length_ang": 1.702, "bond_order": 0.5, "charge": -0.62, "hydrogen_bonds_accepted": 1, "angle_from_the_leaving_atom": 94}, {"atoms": "Si6–F9", "group": "F", "length_ang": 1.638, "bond_order": 0.61, "charge": -0.59, "hydrogen_bonds_accepted": 0, "angle_from_the_leaving_atom": 117}, {"atoms": "Si6–O12", "group": "OH₂", "length_ang": 1.721, "bond_order": 0.58, "charge": -0.77, "hydrogen_bonds_accepted": 0, "angle_from_the_leaving_atom": 114}], "other_changing_bonds": [{"atoms": "F10–H24", "length_ang": 1.483, "bond_order": 0.18}, {"atoms": "O12–H27", "length_ang": 1.148, "bond_order": 0.47}, {"atoms": "O14–H24", "length_ang": 1.022, "bond_order": 0.66}, {"atoms": "O14–H27", "length_ang": 1.278, "bond_order": 0.36}]}, {"from": "intermediate 3", "to": "an adduct", "point": "saddle 8", "what": "Between the two ends of its descents, Si6–F10 breaks and H24 moves from O14 to F10.", "unstable_mode_per_cm": "139i", "that_mode_mostly_changes": ["Si6–F10", "O14–H24", "F10–H24"], "free_energy_at_25_C_kJ_per_mol": {"ωB97M-V": 33.8, "PBE0-D3(BJ)": 39.0, "r²SCAN-D4": 27.8, "LC-ωPBE-D3(BJ)": 39.1, "ωB97M-V in C-PCM": 29.2}, "energy_without_thermal_terms_by_ωB97M-V_kJ_per_mol": -54.6, "centre": "Si6", "centre's_charge": 1.97, "centre's_neighbours": [{"atoms": "Si6–O5", "group": "O(Si), which leaves", "length_ang": 1.7, "bond_order": 0.58, "charge": -1.03, "hydrogen_bonds_accepted": 0}, {"atoms": "Si6–F7", "group": "F", "length_ang": 1.683, "bond_order": 0.54, "charge": -0.63, "hydrogen_bonds_accepted": 0, "angle_from_the_leaving_atom": 91}, {"atoms": "Si6–F8", "group": "F", "length_ang": 1.689, "bond_order": 0.53, "charge": -0.64, "hydrogen_bonds_accepted": 0, "angle_from_the_leaving_atom": 169}, {"atoms": "Si6–F9", "group": "F", "length_ang": 1.682, "bond_order": 0.52, "charge": -0.6, "hydrogen_bonds_accepted": 1, "angle_from_the_leaving_atom": 97}, {"atoms": "Si6–F10", "group": "FH", "length_ang": 2.175, "bond_order": 0.21, "charge": -0.53, "hydrogen_bonds_accepted": 0, "angle_from_the_leaving_atom": 86}, {"atoms": "Si6–O12", "group": "OH", "length_ang": 1.723, "bond_order": 0.61, "charge": -0.9, "hydrogen_bonds_accepted": 1, "angle_from_the_leaving_atom": 88}], "other_changing_bonds": [{"atoms": "F10–H24", "length_ang": 1.084, "bond_order": 0.46}, {"atoms": "O14–H24", "length_ang": 1.28, "bond_order": 0.35}]}], "net_reaction": {"about": "That bond's reaction with the neutral reagent, between separate molecules in the continuum with no explicit water, each at 1 mol/L but for water, which is pure. Against eight measured equilibria, ωB97M-V's net reactions are 28 kJ/mol (109%) too favourable for the four in which HF replaces a borate's OH, and 6 (47%) off on average for the rest. Against the NBS tables (Wagman et al., J. Phys. Chem. Ref. Data 11, Suppl. 2, 1982), ωB97M-V in SMD hydrates a lone HF 14 kJ/mol (43%) too weakly, and a water 4 kJ/mol (16%) too strongly, which by itself makes the side with HF too high.", "smiles": "F + O[Si](O)(O)O[Si](F)(F)F >> F[Si](F)(F)F + O[Si](O)(O)O", "free_energy_at_25_C_kJ_per_mol": {"ωB97M-V": -12.5, "PBE0-D3(BJ)": -11.0, "r²SCAN-D4": -15.7, "LC-ωPBE-D3(BJ)": -8.5, "CCSD(T)": -12.9, "ωB97M-V in C-PCM": -8.7}, "energy_without_thermal_terms_by_ωB97M-V_kJ_per_mol": -4.9}, "other_saddles_or_held_points": {"about": "These are the structures' own B3LYP-D4 energies, with no thermal terms, above the reactants' complex. None is on the paths above.", "list": [{"between": ["intermediate 4", "intermediate 2"], "is_a_saddle": true, "energy_kJ_per_mol": 7.5, "changing_bonds_ang": ["O–H 1.21", "O–H 1.86", "O–H 1.21"]}]}, "starts_in_the_search": 10498, "series": ["Si–OSi(OH)₃, with OH or F on the centre, in which what changes is the number of F groups on the centre", "SiF–OSi(OH)₃, with F or OSi(OH)₃ on the centre, in which what changes is the number of OSi(OH)₃ groups on the centre", "SiF₃ bound to another Si through O, in which what changes is the group that leaves", "SiF₃ bound to a glass's dopant through O, in which what changes is the group that leaves", "MF₃–OM(OH)₃, in which what changes is the element M", "MF₃–OSi(OH)₃, in which what changes is the element M", "SiF₃–OSi(OH)₃ with each etchant"], "structures_ang": {"the separate cluster": ["O -0.281 1.280 1.276", "Si -0.908 -0.029 0.536", "O -2.305 0.234 -0.246", "O -1.263 -1.268 1.523", "O 0.275 -0.456 -0.522", "Si 1.671 -0.263 -1.237", "F 1.926 1.240 -1.670", "F 1.758 -1.148 -2.545", "F 2.882 -0.685 -0.307", "H -0.795 1.749 1.951", "H -2.367 0.950 -0.896", "H -0.592 -1.604 2.136"], "the reactants' complex": ["O -0.872 -0.741 0.920", "Si 0.046 -1.910 0.244", "O -0.842 -2.868 -0.706", "O 0.818 -2.835 1.332", "O 1.194 -1.133 -0.674", "Si 1.968 0.139 -1.185", "F 3.148 0.585 -0.226", "F 1.033 1.402 -1.397", "F 2.639 -0.154 -2.593", "F 0.679 1.014 1.820", "N -0.673 2.854 0.487", "O -2.007 -1.355 -2.604", "O 2.125 -0.957 2.800", "O -2.307 0.806 -0.841", "H -0.325 -0.002 1.352", "H -1.305 -2.402 -1.458", "H 1.371 -2.296 1.960", "H -1.210 3.471 1.106", "H -0.076 2.190 1.059", "H -1.326 2.286 -0.089", "H -0.083 3.426 -0.125", "H -2.157 -0.514 -2.114", "H -1.379 -1.129 -3.308", "H 3.047 -0.850 2.521", "H 1.658 -0.142 2.476", "H -1.921 0.219 -0.147", "H -3.244 0.898 -0.609"], "saddle 1": ["O -1.380 -0.087 -2.485", "Si -0.487 0.768 -1.410", "O -0.501 2.334 -1.821", "O 0.981 0.080 -1.375", "O -1.156 0.608 0.088", "Si -1.204 0.269 1.633", "F -0.309 1.150 2.603", "F -1.151 -1.270 2.026", "F -2.684 0.672 2.105", "F 1.200 -0.442 1.109", "N 0.645 -2.973 0.414", "O 2.334 1.942 1.336", "O -1.576 -2.689 -1.333", "O 0.644 3.730 0.142", "H -2.228 0.268 -2.794", "H -0.096 2.943 -1.136", "H 1.242 -0.175 -0.444", "H 0.920 -2.014 0.750", "H -0.161 -2.890 -0.249", "H 1.436 -3.417 -0.064", "H 0.372 -3.555 1.212", "H 3.161 1.889 0.833", "H 1.946 1.031 1.292", "H -1.627 -3.391 -1.999", "H -1.570 -1.853 -1.844", "H 1.258 3.094 0.596", "H -0.008 3.977 0.816"], "intermediate 1": ["O -0.688 -0.111 1.827", "Si 0.103 -1.407 1.207", "O 1.652 -1.367 1.678", "O -0.622 -2.742 1.818", "O 0.035 -1.367 -0.422", "Si -0.948 -1.086 -1.705", "F 0.372 -0.585 -2.668", "F -1.240 -2.268 -2.789", "F -1.595 0.404 -1.887", "F -2.363 -1.556 -0.869", "N -0.071 2.318 0.417", "O 1.791 1.415 -1.505", "O 3.340 0.298 0.462", "O -3.318 -0.154 1.288", "H -1.679 -0.079 1.709", "H 2.293 -0.757 1.213", "H -0.361 -3.612 1.482", "H -0.932 2.655 -0.028", "H 0.319 3.065 1.001", "H -0.292 1.489 1.008", "H 0.621 2.048 -0.321", "H 1.346 0.717 -2.034", "H 2.169 2.037 -2.145", "H 4.093 -0.167 0.067", "H 2.856 0.703 -0.299", "H -3.201 -0.610 0.430", "H -3.677 0.718 1.064"], "saddle 2": ["O -1.173 -2.416 2.115", "Si -0.435 -1.557 0.933", "O 1.138 -1.928 1.093", "O -0.988 -1.942 -0.574", "O -0.661 0.049 1.078", "Si -1.992 1.102 1.020", "F -0.926 2.376 0.803", "F -2.349 1.439 2.577", "F -3.118 1.968 0.170", "F -3.019 -0.230 0.892", "N 1.790 1.464 0.874", "O -1.368 0.556 -1.629", "O 1.315 1.024 -1.869", "O 2.618 -1.262 -1.038", "H -2.115 -2.243 2.261", "H 1.727 -1.709 0.318", "H -0.823 -2.827 -0.930", "H 2.599 0.926 1.201", "H 0.906 0.999 1.161", "H 1.780 1.492 -0.167", "H 1.830 2.413 1.258", "H -1.355 -0.419 -1.519", "H -2.043 0.741 -2.299", "H 0.330 0.922 -1.892", "H 1.559 1.508 -2.672", "H 2.606 -1.957 -1.714", "H 2.163 -0.489 -1.451"], "intermediate 2": ["O 1.062 -1.495 -1.755", "Si -0.318 -1.087 -0.992", "O -0.858 -2.337 -0.047", "O -1.425 -0.729 -2.163", "O -0.263 0.148 0.007", "Si 0.596 1.482 0.651", "F 1.248 2.907 1.288", "F 1.365 1.794 -0.822", "F 1.911 0.554 1.210", "F -0.219 1.250 2.148", "N -0.907 -1.389 2.635", "O -0.868 2.569 0.099", "O 3.184 -1.447 -0.091", "O -1.990 1.962 -2.167", "H 1.890 -1.546 -1.207", "H -0.827 -3.246 -0.380", "H 4.001 -1.138 -0.512", "H -0.682 -0.382 2.488", "H -0.188 -1.819 3.227", "H -1.818 -1.479 3.097", "H -0.930 -1.867 1.710", "H -1.483 -1.279 -2.959", "H -0.677 3.521 0.107", "H 2.856 -0.681 0.427", "H -1.290 2.347 -0.799", "H -1.826 0.996 -2.286", "H -1.545 2.391 -2.914"], "saddle 3": ["O -2.983 1.034 0.622", "Si -1.481 1.501 0.155", "O -0.737 1.946 1.555", "O -1.604 2.743 -0.909", "O -0.642 0.280 -0.494", "Si 0.789 0.303 -1.590", "F 0.128 -1.004 -2.449", "F -0.018 1.401 -2.654", "F 1.403 1.656 -0.734", "F 2.157 0.311 -2.606", "N 1.631 0.444 1.995", "O 1.629 -0.806 -0.459", "O -1.648 -2.053 -0.083", "O 0.536 -3.043 0.154", "H -3.662 0.917 -0.059", "H -1.194 2.521 2.186", "H -1.322 -1.107 -0.303", "H 1.576 -0.214 2.779", "H 0.785 1.048 1.979", "H 2.465 1.029 2.107", "H 1.050 -2.184 -0.077", "H -1.068 2.583 -1.713", "H 2.541 -0.957 -0.747", "H -2.110 -2.389 -0.870", "H -0.643 -2.631 0.055", "H 1.684 -0.077 1.078", "H 0.736 -3.252 1.081"], "intermediate 3": ["O -2.989 1.038 0.622", "Si -1.489 1.505 0.153", "O -0.741 1.954 1.548", "O -1.606 2.734 -0.923", "O -0.653 0.269 -0.489", "Si 0.793 0.301 -1.593", "F 0.137 -1.015 -2.440", "F -0.037 1.380 -2.658", "F 1.373 1.669 -0.742", "F 2.155 0.327 -2.612", "N 1.621 0.435 1.997", "O 1.634 -0.786 -0.457", "O -1.625 -1.998 -0.070", "O 0.579 -3.113 0.148", "H -3.666 0.905 -0.058", "H -1.194 2.532 2.179", "H -1.255 -1.033 -0.288", "H 1.557 -0.229 2.775", "H 0.781 1.046 1.983", "H 2.459 1.013 2.119", "H 1.068 -2.257 -0.068", "H -1.072 2.564 -1.727", "H 2.551 -0.925 -0.738", "H -2.110 -2.320 -0.850", "H -0.748 -2.587 0.049", "H 1.675 -0.079 1.074", "H 0.804 -3.330 1.066"], "saddle 4": ["O -3.001 1.052 0.619", "Si -1.506 1.516 0.148", "O -0.734 1.954 1.527", "O -1.603 2.716 -0.951", "O -0.675 0.248 -0.487", "Si 0.802 0.296 -1.635", "F 0.143 -1.035 -2.441", "F -0.087 1.338 -2.682", "F 1.316 1.682 -0.787", "F 2.141 0.354 -2.664", "N 1.576 0.363 2.010", "O 1.649 -0.752 -0.489", "O -1.607 -1.932 -0.023", "O 0.664 -3.137 0.185", "H -3.690 0.941 -0.053", "H -1.171 2.535 2.169", "H -1.153 -0.846 -0.287", "H 1.446 -0.345 2.740", "H 0.758 1.002 1.992", "H 2.426 0.899 2.211", "H 1.115 -2.278 -0.054", "H -1.077 2.531 -1.758", "H 2.572 -0.877 -0.755", "H -2.102 -2.269 -0.788", "H -0.791 -2.530 0.092", "H 1.658 -0.101 1.062", "H 0.929 -3.327 1.098"], "intermediate 4": ["O 1.878 1.257 0.944", "Si 0.384 1.842 0.690", "O 0.544 3.220 -0.172", "O -0.468 2.140 2.032", "O -0.530 0.731 -0.171", "Si -2.043 -0.500 0.382", "F -3.234 -1.609 0.758", "F -1.309 -1.577 -0.716", "F -2.903 0.183 -0.895", "F -0.988 -1.056 1.595", "N 1.404 -1.972 -1.107", "O -2.576 0.726 1.481", "O 1.712 -1.339 1.653", "O 0.511 0.404 -2.573", "H 1.943 0.322 1.268", "H 1.273 3.298 -0.805", "H -1.359 1.675 2.006", "H 0.378 -2.087 -1.020", "H 1.832 -2.802 -1.528", "H 1.779 -1.811 -0.152", "H -3.254 1.298 1.094", "H 0.743 -1.386 1.799", "H 1.562 -1.145 -1.702", "H -0.222 0.579 -1.116", "H 2.130 -1.735 2.432", "H 0.911 1.225 -2.905", "H -0.099 0.120 -3.273"], "saddle 5": ["O 1.874 1.377 0.911", "Si 0.389 1.994 0.620", "O 0.636 3.484 -0.020", "O -0.518 2.202 1.957", "O -0.490 1.002 -0.351", "Si -2.285 -0.718 0.578", "F -3.332 -1.868 1.085", "F -1.452 -1.588 -0.577", "F -3.228 -0.093 -0.658", "F -1.046 -1.091 1.662", "N 1.270 -2.057 -1.166", "O -2.633 0.626 1.556", "O 1.674 -1.263 1.529", "O 0.845 0.342 -2.650", "H 1.910 0.425 1.178", "H 1.385 3.608 -0.622", "H -1.345 1.648 1.955", "H 0.279 -2.314 -1.065", "H 1.804 -2.828 -1.577", "H 1.629 -1.828 -0.216", "H -3.313 1.201 1.177", "H 0.719 -1.324 1.739", "H 1.311 -1.216 -1.776", "H -0.079 0.731 -1.206", "H 2.144 -1.684 2.265", "H 1.530 0.995 -2.868", "H 0.323 0.237 -3.462"], "the products' complex": ["O -0.374 2.319 0.880", "Si 1.090 1.883 0.303", "O 2.045 1.125 1.383", "O 1.933 3.251 -0.023", "O 0.924 0.899 -0.998", "Si -2.208 -1.118 0.352", "F -3.383 -2.161 0.768", "F -0.871 -1.779 -0.310", "F -2.872 -0.972 -1.217", "F -1.495 -1.268 1.884", "N 1.965 -1.692 -0.685", "O -2.396 0.515 0.621", "O 1.248 -1.395 2.065", "O -1.195 0.808 -2.627", "H -1.103 1.654 0.861", "H 1.775 0.229 1.702", "H 1.529 3.915 -0.601", "H 1.461 -2.414 -1.209", "H 2.968 -1.764 -0.883", "H 1.791 -1.810 0.333", "H -2.875 0.980 -0.083", "H 0.270 -1.420 2.113", "H 1.610 -0.745 -0.952", "H 0.116 0.926 -1.582", "H 1.571 -1.800 2.885", "H -1.668 1.649 -2.716", "H -1.855 0.185 -2.264"], "saddle 6": ["O -1.736 -0.913 -0.888", "Si -1.966 0.010 0.425", "O -1.616 -0.769 1.804", "O -3.538 0.453 0.465", "O -1.007 1.330 0.278", "Si -0.129 2.638 0.333", "F -1.166 3.866 0.260", "F 0.780 2.936 -0.935", "F 0.618 2.952 1.700", "F 1.911 -0.444 -1.703", "N 0.764 -2.489 -0.497", "O 1.737 0.868 0.493", "O 1.012 -1.185 2.086", "O -0.325 0.094 -2.864", "H -1.261 -0.503 -1.676", "H -0.658 -0.958 2.000", "H -3.875 0.907 1.252", "H 0.942 -2.350 0.512", "H -0.241 -2.342 -0.674", "H 1.044 -3.431 -0.783", "H 1.299 -1.746 -1.035", "H 1.382 -0.389 1.619", "H 2.591 1.292 0.666", "H 1.847 0.389 -0.384", "H 1.433 -1.217 2.958", "H -0.424 1.054 -2.948", "H 0.583 -0.050 -2.466"], "saddle 7": ["O -0.848 -1.191 -2.188", "Si -1.288 0.266 -1.548", "O -2.723 0.648 -2.236", "O -0.226 1.442 -1.888", "O -1.431 0.048 0.052", "Si -1.063 -0.938 1.314", "F -1.710 -2.336 0.645", "F -0.315 0.292 2.221", "F -2.168 -1.050 2.518", "F 1.856 1.677 -0.429", "N 0.245 2.861 1.312", "O 0.497 -1.657 1.194", "O 0.803 -3.083 -0.954", "O 2.449 -0.222 1.091", "H -0.693 -1.229 -3.144", "H -3.067 1.548 -2.131", "H 0.620 1.511 -1.351", "H -0.136 2.032 1.798", "H 0.686 3.492 1.988", "H -0.513 3.358 0.832", "H 0.951 2.509 0.607", "H 0.397 -3.964 -0.980", "H 0.605 -2.339 0.451", "H 2.241 0.540 0.442", "H 0.217 -2.511 -1.500", "H 3.188 -0.722 0.709", "H 1.426 -0.983 1.176"], "saddle 8": ["O -2.809 0.179 0.748", "Si -1.283 -0.364 0.900", "O -0.588 0.043 2.339", "O -1.349 -2.024 0.901", "O -0.282 0.241 -0.177", "Si 0.414 0.338 -1.724", "F -0.425 -1.035 -2.219", "F 1.326 0.230 -3.142", "F -0.691 1.424 -2.379", "F 1.843 -1.144 -1.026", "N 2.059 1.010 1.562", "O 1.541 1.475 -1.088", "O -3.053 2.076 -1.138", "O 0.957 -3.072 0.014", "H -2.958 0.917 0.095", "H -0.951 -0.299 3.168", "H -2.083 -2.442 0.424", "H 2.406 1.843 2.049", "H 1.900 1.222 0.537", "H 1.166 0.702 1.989", "H 2.752 0.260 1.655", "H -2.211 1.934 -1.620", "H 2.268 1.677 -1.692", "H 1.450 -2.033 -0.546", "H -2.999 2.982 -0.796", "H 0.083 -2.793 0.405", "H 1.515 -3.349 0.760"]}, "run_times": ["search by a learned potential (OrbMol-v2) plus a model of solvation (27 atoms): 798 s on 32 vCPUs (AMD EPYC).", "convergence of saddles, with the descents to their ends, by B3LYP-D4 in C-PCM water, in PySCF, 10 runs (27 atoms): 296 to 889 s each on 16 vCPUs (AMD EPYC, Intel Xeon).", "relaxation of the lowest candidates by B3LYP-D4 in C-PCM water, in PySCF, 8 runs (27 atoms): 34 to 899 s each on 16 vCPUs (AMD EPYC, Intel Xeon).", "vibrations by B3LYP-D4 in C-PCM water, in PySCF, 14 runs (27 atoms): 502 to 914 s each on 32 vCPUs (AMD EPYC, Intel Xeon).", "def2-TZVPD single points in PySCF, in four functionals in SMD water, and in ωB97M-V also in C-PCM and a vacuum, 16 runs (27 atoms): 576 to 883 s each on 8 vCPUs (AMD EPYC, Intel Xeon).", "search by a learned potential (OrbMol-v2) plus a model of solvation, 3 runs (12 to 15 atoms): 83 to 397 s each on 16 vCPUs (AMD EPYC, Intel Xeon).", "relaxation of the lowest candidates by B3LYP-D4 in C-PCM water, in PySCF, 9 runs (2 to 15 atoms): 12 to 435 s each on 4 vCPUs (AMD EPYC, Intel Xeon).", "vibrations by B3LYP-D4 in C-PCM water, in PySCF (12 atoms): 113 s on 16 vCPUs (AMD EPYC).", "vibrations by B3LYP-D4 in C-PCM water, in PySCF, 4 runs (2 to 15 atoms): 7 to 250 s each on 4 vCPUs (AMD EPYC).", "search by a learned potential (OrbMol-v2) plus a model of solvation, 3 runs (2 to 9 atoms): 11 to 208 s each on 4 vCPUs (AMD EPYC, Intel Xeon).", "def2-TZVPD single points in PySCF, in four functionals in SMD water, and in ωB97M-V also in C-PCM and a vacuum, 5 runs (2 to 15 atoms): 11 to 238 s each on 4 vCPUs (AMD EPYC, Intel Xeon)."]}